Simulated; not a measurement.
{"formula": "K2MnCrN4", "space_group": "C2", "property": "magnetic ground state among collinear orders", "method": {"name": "r²SCAN", "program": "dft", "known_error": "On metals of V to Ni other than oxides and halides in our tests, it told rightly whether a magnet has a net moment or is an antiferromagnet in 82 of 96, made strong magnets' net moments 14% too large on average, and gave moments to 13 of 22 that have no magnetic order. Its competing phases and elements may have used any of our builds. Put on one zero, their energies agreed within 0.13 meV per atom in nine of ten, but about one magnetic run in fifty ended in another state."}, "notes": ["The moments are spins alone, and a site's is that within a sphere whose radius is about 0.4 of its atom's shortest bond.", "A label such as Mn2 counts that element's sites, in the structure's order.", "The polarisation is averaged over about 0.1 eV.", "Moments that are too large can reverse the polarisation's sign, as they do in iron.", "In our tests r²SCAN made most magnetic metals' net moments too large, a few by over half. A weak moment can be several times too large, and even a large one may not be real."], "caution": "Some of these results are doubtful; see the notes after them.", "structure": {"cell": {"a": 7.93, "b": 7.99, "c": 7.707, "beta": 90.3}, "sites": [["K", "2a", 0, 0, 0], ["K", "2b", 0, 0.4431, 0.5], ["K", "4c", 0.2235, 0.7303, 0.2692], ["Mn", "2a", 0, 0.4474, 0], ["Mn", "2b", 0, 0.9999, 0.5], ["Cr", "4c", 0.2244, 0.7233, 0.7595], ["N", "4c", 0.0793, 0.575, 0.8308], ["N", "4c", 0.1165, 0.8777, 0.6402], ["N", "4c", 0.1332, 0.1243, 0.3786], ["N", "4c", 0.1703, 0.3145, 0.0683]], "relaxed_in": "r²SCAN", "starting_structure": "a calculated one from the Open Quantum Materials Database"}, "values": {"magnetic_order": "ferrimagnetic", "kind_of_order_is_decided_in_this_method": true, "net_moment_μB_per_formula_unit": 1.1, "magnetisation_T": 0.1, "site_moments_μB": {"Mn2": -0.65, "Mn1": 1.87, "Cr": 0.5, "N4": -0.13, "N1": -0.11}, "spin_polarisation_at_fermi_level_percent": 29}, "ground_state": {"method": "r²SCAN", "program": "dft", "energy_above_hull_meV_per_atom": 42}, "notes_on_the_results": {"notes": ["By their coarse meshes of k-points, the list's energies can be several meV off.", "The crystal's relaxation began in space group I-4 with 8 atoms in the primitive cell, and didn't keep that symmetry.", "Spins are parallel out to 3.39 Å, and opposed in all of the Cr–Mn2 pairs at 3.47 Å. The pairs that N bridges at over 140° are Cr–N–Mn at 3.37 Å (147°) and 3.39 Å (149°), all parallel; and Cr–N–Mn at 3.47 Å (170 to 172°), all opposed.", "This is the lowest state found from 20 collinear starts. The list's distances and energies, per Mn or Cr atom, are from rougher runs with fewer k-points, on one structure from earlier in the search, far from the final one. With the two compared states relaxed and with the full k-points, the best other state whose large spins aren't parallel (spins opposed in half of the pairs at 5.53 Å and half at 5.59 Å) lies 17.0 meV per Mn or Cr atom higher.", "Without a U, r²SCAN may turn an insulating nitride with moments into a metal: in our tests HSE06 opened a gap of over 0.3 eV in 12 of 40 such metals."]}}